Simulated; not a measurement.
{"material": "amorphous SiO₂/largely crystalline HfO₂ with an oxide layer of 50% Mo and 50% Pr", "family": "dipole layers between amorphous silica and largely crystalline hafnia", "design": {"dopant": "Pr", "codopant": "Mo", "share": 50}, "added_cations_1e14_per_cm2": {"Mo": 3.63, "Pr": 3.63}, "method": "Learned potentials made this structure. NEP89 quenched the two films, and PET-MAD relaxed them, and then, with every mass set to 25 u, melted the middle of the stack at 5000 K, held it at 3200 K for 4.5 ps, cooled it to 1400 K in 9 ps and then to 100 K, and relaxed it. r²SCAN in our DFT code at 500 eV (PAW, Γ point, dipole correction) then relaxed it for up to 12 steps, towards 0.12 eV/Å. Atoms tagged 0 stayed where the potentials put them, and those tagged 2 moved as one body. The undoped stacks' and crystalline oxides' values were calculated beforehand in our DFT code, with the same PAW files. A threshold shift is the vacuum step of a blank, which is the same stack with a layer of HfO₂, less this stack's. The learned potential is poor for open 4f shells, so it melted La in place of Pr, and only the DFT relaxation tells the two apart. There Pr is trivalent, with its 4f electrons held in the core, so their levels are left out of the gap.", "check_against_measurements": "This method missed its check: for six elements, differences between mean shifts were 0.32 V off, where 0.25 was allowed and predicting no change gives 0.44. That supports a large change's direction, and not its size. The other quantities are unchecked. No measured shift was compared for Mo. No measured shift was compared for Pr.", "limits": "There is no silicon channel, gate metal or fixed charge, and the layer was put at the interface by hand. The potentials have no explicit long-range electrostatics. PET-MAD's energies favour large dipoles more than r²SCAN's do, so it probably exaggerates differences between layers. The slab's free faces can set its gap. The melt's height is fixed by an assumed volume for each oxide, which the added thickness mostly repeats.", "note": "This is one small glass. Its step scatters from glass to glass by 0.6 to 1.2 V, depending on the layer, so only the mean of many is a prediction. A state's shares are as our DFT code divides it among the atoms, and another division would give other shares.", "caution": "Some of these results are doubtful; see the notes after them.", "zero_of_the_shifts": "The blank only adds HfO₂ to HfO₂, which should shift nothing, yet its vacuum step lies 0.26 ± 0.05 V from that of the stack with no layer, for an unknown cause. So the zero of these shifts is unsure by about that much, and those from the blank were mostly more negative than the measured ones.", "threshold_shift_of_all_cells_V": {"mean": -0.447, "standard_error": 0.077, "cells": 127, "mean_from_the_stack_with_no_layer": -0.185}, "r2SCAN": {"vacuum_step_hafnia_less_silica_eV": -0.41, "slab_gap_eV": 2.034, "highest_filled_state_shares": {"O": 0.94, "Si": 0.0, "Hf": 0.01, "Mo": 0.0, "Pr": 0.04}, "lowest_empty_state_shares": {"O": 0.4, "Si": 0.01, "Hf": 0.01, "Mo": 0.57, "Pr": 0.0}, "threshold_shift_V": -1.381, "largest_force_left_eV_per_angstrom": 0.584, "dopants": {"Mo": {"effective_coordination_number": 4.1, "oxygen_bond_angstrom": 1.8, "share_of_its_oxygens_on_Si": 0.18, "share_of_its_oxygens_on_Hf": 0.41}, "Pr": {"effective_coordination_number": 5.51, "oxygen_bond_angstrom": 2.434, "share_of_its_oxygens_on_Si": 0.35, "share_of_its_oxygens_on_Hf": 0.4}}, "Si_O_Si_bridges": 44, "oxygens_on_one_Si": 8, "O_O_bonds": 0}, "structure_from_the_learned_potentials": {"cell_angstrom": [10.5, 10.5, 30.0], "elements": "O O Si O Si O Si O O O O Si O Si O O Si O O O O O O Si O O O O Si O O O Si Si Si O O Si O O Si O Si O O Si Si O O Si O Si Si O Si Si O O O O O O O O O O O Si O O Si Si Hf O O Hf O Hf Hf O O O O O O Hf O Hf O O O O O Hf Hf O Hf Hf O O Hf Hf O O Hf Hf Hf O O Hf O Hf O O O O O O Hf Hf O O O Hf O Hf O O O O O O O O O O O O Hf O O O Hf Hf Mo O Mo O Pr O O Mo O Mo O O Pr O O O Pr O Pr O O O O O O O", "tags": "11100011000100101010111111001111011110100100110001010000101110011011010122222211221222221121222212211121121121211122221212121121112111112112112111111111111111111111111111", "positions_angstrom": [[7.846, 2.691, 10.476], [3.297, 5.595, 10.016], [2.516, 6.824, 10.787], [10.055, 2.446, 9.022], [4.059, 4.326, 6.072], [10.076, 6.903, 7.864], [1.658, 6.074, 13.773], [8.585, 1.298, 12.829], [9.13, 8.247, 5.986], [6.52, 6.773, 7.827], [8.006, 0.011, 5.918], [4.574, 9.202, 10.76], [5.602, 4.932, 6.006], [1.937, 6.441, 5.764], [1.338, 7.375, 9.802], [5.473, 0.71, 6.655], [8.738, 5.169, 11.436], [7.048, 4.171, 8.059], [6.576, 7.572, 12.252], [9.766, 10.467, 7.77], [8.651, 9.236, 12.088], [5.472, 8.283, 9.796], [4.211, 0.118, 10.012], [3.129, 1.227, 9.529], [5.443, 3.538, 10.313], [8.988, 6.615, 12.062], [3.003, 5.303, 5.226], [2.064, 6.485, 7.39], [9.382, 10.367, 12.926], [8.544, 3.996, 12.601], [1.338, 4.259, 8.962], [3.389, 8.152, 11.164], [3.913, 1.186, 6.499], [7.985, 7.849, 11.599], [6.905, 3.867, 9.703], [2.733, 10.432, 13.721], [1.892, 6.282, 12.17], [9.46, 9.825, 6.28], [7.421, 5.206, 10.483], [7.665, 1.368, 8.112], [1.809, 9.397, 6.022], [8.006, 7.869, 9.944], [6.841, 5.403, 7.004], [6.835, 9.361, 8.031], [9.691, 9.733, 14.375], [0.273, 3.553, 9.916], [6.793, 7.977, 8.886], [0.389, 10.054, 5.496], [3.007, 0.001, 5.789], [4.968, 3.272, 11.926], [3.948, 2.685, 5.78], [2.954, 4.306, 9.055], [1.074, 7.456, 8.225], [0.328, 6.162, 5.459], [9.141, 1.09, 8.786], [9.542, 6.713, 6.337], [1.725, 8.306, 16.2], [3.537, 4.511, 7.553], [3.18, 2.843, 9.792], [6.287, 2.525, 12.569], [9.972, 4.788, 10.503], [3.166, 1.264, 7.944], [1.465, 8.93, 7.585], [3.731, 2.274, 12.271], [0.395, 0.31, 12.389], [2.218, 7.992, 5.26], [9.526, 0.458, 10.254], [7.818, 2.551, 12.151], [8.254, 5.712, 6.224], [1.728, 0.574, 10.044], [6.946, 0.243, 7.161], [0.439, 0.956, 10.897], [9.697, 8.828, 24.336], [2.693, 2.331, 22.768], [7.942, 4.735, 24.763], [7.946, 0.92, 23.248], [9.691, 2.333, 22.765], [4.444, 0.92, 23.251], [6.064, 5.339, 20.669], [9.831, 0.956, 18.871], [2.694, 7.578, 22.751], [0.945, 9.972, 24.768], [8.7, 9.334, 20.319], [7.948, 9.977, 24.769], [9.695, 5.051, 22.948], [6.196, 8.829, 24.34], [6.194, 10.305, 22.959], [0.947, 6.166, 23.231], [2.945, 4.783, 16.752], [7.95, 5.111, 17.423], [4.442, 9.976, 24.774], [10.495, 10.147, 16.726], [9.7, 7.579, 22.748], [2.696, 3.584, 24.349], [6.194, 3.587, 24.344], [7.943, 2.291, 24.72], [5.448, 8.58, 19.082], [9.693, 3.585, 24.347], [9.696, 10.305, 22.952], [7.501, 3.308, 15.379], [7.179, 6.901, 16.93], [9.828, 1.95, 20.59], [4.446, 2.289, 24.724], [7.609, 6.457, 15.06], [3.468, 7.107, 16.584], [0.945, 0.92, 23.247], [8.03, 10.384, 18.8], [4.863, 3.674, 21.05], [0.945, 7.53, 24.707], [9.879, 7.849, 20.675], [0.945, 4.729, 24.764], [3.217, 2.874, 20.365], [4.37, 6.291, 21.148], [3.777, 8.695, 20.218], [6.195, 5.052, 22.943], [7.948, 7.536, 24.702], [6.19, 2.331, 22.764], [2.697, 5.049, 22.95], [2.576, 6.948, 20.481], [7.946, 6.169, 23.229], [0.82, 6.313, 21.169], [4.446, 4.733, 24.765], [7.997, 5.94, 21.067], [2.695, 8.827, 24.339], [1.148, 1.173, 21.112], [8.806, 5.068, 19.285], [0.941, 2.286, 24.721], [1.825, 2.912, 18.537], [5.326, 6.265, 16.399], [7.213, 8.832, 17.739], [6.197, 7.582, 22.75], [9.449, 6.894, 19.044], [10.039, 3.759, 20.011], [5.155, 9.809, 12.181], [2.032, 1.375, 15.964], [2.058, 0.4, 18.589], [4.448, 7.536, 24.702], [4.36, 8.595, 17.504], [6.052, 1.917, 20.196], [2.695, 10.304, 22.955], [4.517, 2.478, 18.892], [7.953, 1.384, 21.002], [4.445, 6.168, 23.23], [2.481, 10.245, 20.35], [1.86, 4.694, 18.13], [10.289, 2.476, 16.716], [0.096, 8.513, 15.554], [1.109, 4.561, 14.039], [6.159, 3.239, 17.046], [4.633, 8.566, 14.773], [6.988, 3.901, 19.599], [0.844, 1.178, 17.249], [6.172, 6.672, 19.072], [4.435, 10.095, 13.89], [0.639, 2.583, 11.232], [1.192, 8.712, 20.431], [2.039, 2.334, 13.661], [4.709, 4.654, 12.669], [2.988, 6.462, 14.615], [0.459, 7.16, 14.266], [9.173, 4.601, 15.291], [6.171, 10.32, 19.749], [5.539, 6.379, 13.839], [7.103, 1.649, 18.341], [0.226, 5.04, 17.621], [2.518, 6.666, 18.402], [9.466, 7.628, 16.481], [5.105, 0.894, 14.79], [4.12, 1.029, 21.023], [2.537, 4.789, 19.948]]}, "structure_after_r2SCAN": {"cell_angstrom": [10.5, 10.5, 30.0], "elements": "O O Si O Si O Si O O O O Si O Si O O Si O O O O O O Si O O O O Si O O O Si Si Si O O Si O O Si O Si O O Si Si O O Si O Si Si O Si Si O O O O O O O O O O O Si O O Si Si Hf O O Hf O Hf Hf O O O O O O Hf O Hf O O O O O Hf Hf O Hf Hf O O Hf Hf O O Hf Hf Hf O O Hf O Hf O O O O O O Hf Hf O O O Hf O Hf O O O O O O O O O O O O Hf O O O Hf Hf Mo O Mo O Pr O O Mo O Mo O O Pr O O O Pr O Pr O O O O O O O", "tags": "11100011000100101010111111001111011110100100110001010000101110011011010122222211221222221121222212211121121121211122221212121121112111112112112111111111111111111111111111", "positions_angstrom": [[7.814, 2.722, 10.433], [3.25, 5.604, 10.025], [2.491, 6.85, 10.794], [10.055, 2.446, 9.022], [4.059, 4.326, 6.072], [10.076, 6.903, 7.864], [1.619, 6.186, 13.784], [8.535, 1.36, 12.791], [9.13, 8.247, 5.986], [6.52, 6.773, 7.827], [8.006, 0.011, 5.918], [4.569, 9.204, 10.738], [5.602, 4.932, 6.006], [1.937, 6.441, 5.764], [1.312, 7.379, 9.797], [5.473, 0.71, 6.655], [8.775, 5.205, 11.391], [7.048, 4.171, 8.059], [6.64, 7.609, 12.302], [9.766, 10.467, 7.77], [8.702, 9.279, 12.043], [5.466, 8.273, 9.786], [4.23, 0.131, 9.991], [3.146, 1.239, 9.528], [5.417, 3.668, 10.295], [9.024, 6.638, 12.047], [3.003, 5.303, 5.226], [2.064, 6.485, 7.39], [9.35, 10.444, 12.899], [8.579, 4.024, 12.545], [1.349, 4.232, 8.906], [3.354, 8.194, 11.111], [3.913, 1.186, 6.499], [8.017, 7.888, 11.605], [6.89, 3.918, 9.694], [2.882, 10.728, 13.869], [1.838, 6.363, 12.175], [9.46, 9.825, 6.28], [7.461, 5.249, 10.442], [7.665, 1.368, 8.112], [1.809, 9.397, 6.022], [8.006, 7.894, 9.945], [6.841, 5.403, 7.004], [6.835, 9.361, 8.031], [9.596, 9.863, 14.369], [0.278, 3.576, 9.88], [6.793, 7.977, 8.886], [0.389, 10.054, 5.496], [3.007, 0.001, 5.789], [4.974, 3.471, 11.932], [3.948, 2.685, 5.78], [2.959, 4.313, 9.056], [1.074, 7.456, 8.225], [0.328, 6.162, 5.459], [9.141, 1.09, 8.786], [9.542, 6.713, 6.337], [1.937, 8.664, 15.91], [3.537, 4.511, 7.553], [3.195, 2.849, 9.778], [6.26, 2.612, 12.516], [10.002, 4.835, 10.444], [3.166, 1.264, 7.944], [1.465, 8.93, 7.585], [3.691, 2.56, 12.295], [0.38, 0.398, 12.404], [2.218, 7.992, 5.26], [9.543, 0.469, 10.248], [7.787, 2.616, 12.101], [8.254, 5.712, 6.224], [1.75, 0.596, 10.077], [6.946, 0.243, 7.161], [0.445, 0.998, 10.892], [9.405, 9.291, 24.153], [2.401, 2.794, 22.584], [7.65, 5.198, 24.58], [7.654, 1.383, 23.064], [9.4, 2.796, 22.581], [4.152, 1.383, 23.068], [5.752, 5.773, 20.563], [9.606, 1.406, 18.575], [2.402, 8.041, 22.568], [0.653, 10.435, 24.585], [8.562, 9.854, 20.121], [7.656, 10.44, 24.585], [9.404, 5.514, 22.765], [5.904, 9.292, 24.157], [5.902, 10.768, 22.775], [0.655, 6.629, 23.048], [3.277, 5.049, 16.776], [7.952, 5.317, 17.4], [4.15, 10.439, 24.59], [10.881, 10.667, 16.341], [9.408, 8.042, 22.565], [2.404, 4.047, 24.166], [5.903, 4.05, 24.161], [7.651, 2.754, 24.537], [5.266, 8.982, 18.962], [9.402, 4.048, 24.163], [9.405, 10.768, 22.769], [6.867, 4.355, 15.011], [7.418, 7.325, 17.062], [9.592, 2.274, 20.357], [4.154, 2.752, 24.541], [7.93, 6.961, 15.224], [3.621, 7.424, 16.398], [0.653, 1.382, 23.063], [7.771, 10.905, 18.614], [4.534, 4.127, 20.902], [0.653, 7.993, 24.523], [9.575, 8.262, 20.465], [0.654, 5.192, 24.581], [2.916, 3.3, 20.207], [4.079, 6.753, 20.968], [3.527, 9.103, 20.017], [5.903, 5.515, 22.76], [7.656, 7.999, 24.519], [5.898, 2.794, 22.58], [2.405, 5.512, 22.767], [2.296, 7.365, 20.255], [7.654, 6.632, 23.046], [0.507, 6.746, 20.95], [4.155, 5.196, 24.581], [7.712, 6.381, 20.961], [2.403, 9.29, 24.155], [0.882, 1.551, 20.944], [8.51, 5.369, 19.326], [0.649, 2.749, 24.538], [1.581, 3.377, 18.359], [5.507, 6.609, 16.44], [7.093, 9.273, 17.644], [5.905, 8.045, 22.567], [8.982, 7.252, 18.841], [9.851, 4.102, 19.847], [5.148, 9.816, 12.148], [2.195, 2.13, 15.923], [1.936, 0.903, 18.487], [4.157, 7.998, 24.519], [4.278, 9.02, 17.352], [5.755, 2.329, 20.007], [2.403, 10.766, 22.772], [4.25, 2.965, 18.736], [7.694, 1.827, 20.776], [4.154, 6.631, 23.046], [2.247, 10.63, 20.214], [1.876, 5.128, 17.867], [10.189, 2.84, 16.353], [0.255, 8.801, 15.45], [0.997, 4.697, 14.018], [5.853, 3.95, 17.016], [4.616, 8.528, 14.708], [6.714, 4.325, 19.524], [0.897, 1.712, 17.028], [6.004, 7.086, 18.996], [4.525, 10.115, 13.88], [0.641, 2.63, 11.211], [0.915, 9.103, 20.162], [1.9, 2.501, 13.556], [4.85, 4.883, 12.612], [2.967, 6.521, 14.595], [0.426, 7.27, 14.314], [9.111, 4.92, 15.265], [5.928, 10.753, 19.596], [5.821, 6.338, 13.992], [6.794, 2.129, 18.153], [0.379, 5.516, 17.08], [2.441, 7.057, 18.175], [9.775, 8.206, 16.697], [5.535, 0.718, 14.695], [3.852, 1.466, 20.853], [2.25, 5.228, 19.771]]}, "notes_on_the_results": {"known_limit": "Where our DFT code holds a lanthanide's 4f shell in the core, it uses pslibrary's PAW files with an added f projector. That projector was set by agreement with VASP, so a repeat in VASP isn't wholly independent. "}, "run_times": ["melt and quench of 2 cells with the learned potential PET-MAD, 64 runs (170 atoms): 4,188 to 8,327 s each on 4 vCPUs (AMD EPYC).", "r²SCAN relaxation in our DFT code, 128 runs (170 atoms): 178 to 1,289 s each on 16 vCPUs (AMD EPYC, Intel Xeon).", "HSE06 single point in our DFT code, 4 runs (170 atoms): 519 to 1,327 s each on 16 vCPUs (AMD EPYC, Intel Xeon)."]}